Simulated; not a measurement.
{"formula": "VSi2", "space_group": "P6_422", "property": "electron–phonon coupling and superconductivity", "method": {"name": "An attempt at harmonic phonons and their coupling to the electrons by linear response in r²SCAN, without spin–orbit coupling, and then at the isotropic Eliashberg equations, with an assumed μ* of 0.13, the conventional value (arXiv:cond-mat/9604124), which we take at the phonons' root mean square energy", "program": "dft", "known_error": "In our tests on 39 superconductors it gave 0.3 to 5.5 times the measured transition temperature, and typically 1.3 times, on 20 its λ was typically 1.5 times the value inferred from experiment, and a few metals that hardly superconduct, or don't, got transitions of up to 12 K."}, "notes": ["The DFT code relaxed the crystal again in r²SCAN, where its volume is the same. Linear response gave its harmonic phonons and their coupling to the electrons, on a mesh that stands for a supercell 13 Å wide. The electrons' smearing of 0.4 eV, with which the phonons were calculated, can hide a weak charge-density wave. For the sums over the Fermi surface, the phonons and their coupling were interpolated onto a much denser mesh.", "In our test, V and two compounds of Ni got three to five times their measured transitions, and other crystals that are rich in V, Cr or Ni may too."], "caution": "Some of these results are doubtful; see the notes after them.", "values": {"electron_phonon_coupling_lambda": null, "superconducting_temperature_K": null}, "structure": {"cell": {"a": 4.53, "c": 6.325}, "sites": [["V", "3c", 0.5, 0, 0], ["Si", "6i", 0.1626, 0.3252, 0]], "relaxed_in": "r²SCAN", "starting_structure": "a measured one from the Crystallography Open Database"}, "ground_state": {"method": "r²SCAN", "program": "dft", "energy_above_hull_meV_per_atom": 0, "magnetic_order": "ferromagnetic", "kind_of_order_is_decided_in_this_method": false}, "notes_on_the_results": {"notes": ["No value is given. The ground state has moments, which a run in PBEsol didn't keep, and this calculation is of the crystal without them.", "The run's numbers follow all the same. They may be far off.", "Coupling: λ = 0.40, with 0.64 states per eV per atom at r²SCAN's Fermi level. The density of states is averaged over much less than 0.1 eV, and a mean over that range differs from it. The phonons that couple have a logarithmic mean of 34.7 meV and a root mean square of 37.8 meV, so λ⟨ω²⟩ = 566 meV². That product goes inversely as the mass of the atoms that move, so it weighs light atoms most, and compares the strength of scattering only between crystals of like masses. The highest phonon is 58.3 meV.", "Phonons under 34.8 meV give half of λ. By wavevector, the 37% of the zone that couples most strongly gives half. The three lowest of the 27 branches give 15%. By the atoms that move, V gives 0.14 and Si gives 0.25.", "Transition: the isotropic Eliashberg equations give 0.60 K with an assumed repulsion of μ* = 0.13 at the phonons' root mean square energy, 1.5 K with 0.10 and 0.18 K with 0.16. McMillan's formula gives 0.68 K, and Allen and Dynes's 0.69 K.", "The anisotropic equations, which let the gap vary over the Fermi surface as it can in a clean crystal, and follow the density of states away from the Fermi level, give 0.62 K. At a quarter of that temperature, the middle 90% of the states at the Fermi level have gaps of 0.071 to 0.104 meV, a spread of 36% of their mean. With a transition under 1 K, that spread is unsure, and isn't among the values.", "The coupling makes the electrons 1 + λ = 1.40 times as heavy, and with that their heat capacity over the temperature is γ = 6.30 mJ/(mol K²) per formula unit. The bands alone give a plasma energy of E = 2.8 eV and a Fermi speed of v = 0.24 × 10⁶ m/s, in the mean over directions. Without defects, the London penetration depth is then ħc√(1 + λ)/E = 82 nm. Mitrović's fit gives a superconducting gap of Δ = 0.0916 meV for the isotropic transition, and so a coherence length of ħv/(πΔ(1 + λ)) = 401 nm.", "With an eighth of the points on the mesh for the Fermi surface, λ comes out 3% higher, and the transition 0.1 K higher. The full mesh's density of states is within 3% of the converged one. The phonons' own mesh wasn't refined. At q = (0.5, 0, 0) and q = (0.5, 0, 0.5) in the reciprocal axes of the cell that is given, where a distortion would double the primitive cell, the phonons are merely interpolated, so an instability there could be missed.", "The Fermi level lies on a narrow peak, where the density of states is 31% above its mean over about 0.2 eV either way. The smeared phonons don't feel that peak, and scattering would wash it out, so λ may be too high.", "The remaining notes are on the crystal's structure and ground state.", "The magnetic order is undecided, since the lowest states are too close to rank with confidence. DFT often gives a metal weak moments that the real one lacks, so this one's may not be real."]}, "run_times": {"this_property": ["r²SCAN single point, 2 runs (9 atoms): 5 s (100 k-points) and 12 s (968 k-points) on 4 vCPUs (AMD EPYC).", "r²SCAN relaxation (9 atoms, 384 k-points, 2 steps): 7 s on 4 vCPUs (AMD EPYC).", "r²SCAN DFPT electron–phonon coupling with its ground state, Boltzmann resistivity and Eliashberg equations (9 atoms, 486 k-points, 18-point q-mesh, 9,216-point fine k- and q-mesh): 56 min on 60 vCPUs (Intel Xeon).", "Together these used 56 vCPU-hours."]}}